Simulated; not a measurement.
{"formula": "Sr3Au4In4", "space_group": "Immm", "property": "plasma frequency and Fermi velocity", "method": {"name": "r²SCAN", "program": "The DFT code and BoltzTraP2 26.3.1", "known_error": "In our tests on 28 metals, its plasma frequencies missed the measured ones by 13% in the median and were mostly too high, most of all in the magnets Fe and FeSn, at 1.7 and 2.6 times the measured."}, "notes": ["BoltzTraP2 interpolated the bands from 903 irreducible k-points. The sums over the Fermi surface are at 300 K, without spin–orbit coupling. The plasma frequency is Drude's, unscreened. All electrons are taken to have one mean free path λ, which isn't calculated. Correlations that make electrons heavier are left out."], "values": {"plasma_frequency_eV": 3.84, "rms_fermi_velocity_1e5_m_per_s": 6.34, "resistivity_times_mean_free_path_1e-16_ohm_m2": 22.9, "lowest_plasma_frequency_eV": 3.51, "highest_plasma_frequency_eV": 4.12, "resistivity_times_mean_free_path_along_best_axis_1e-16_ohm_m2": 20.2, "resistivity_times_mean_free_path_along_worst_axis_1e-16_ohm_m2": 27.4}, "structure": {"cell": {"a": 4.549, "b": 7.901, "c": 15.621}, "sites": [["Sr", "2a", 0, 0, 0], ["Sr", "4j", 0.5, 0, 0.3776], ["Au", "4h", 0, 0.1903, 0.5], ["Au", "4i", 0, 0, 0.2189], ["In", "8l", 0, 0.3037, 0.3278]], "relaxed_in": "r²SCAN", "starting_structure": "a calculated one from the Alexandria database"}, "ground_state": {"method": "r²SCAN", "program": "dft", "energy_above_hull_meV_per_atom": 0, "magnetic_order": "none"}, "notes_on_the_results": {"notes": ["The plasma frequency is 4.12 eV along a, 3.89 along b and 3.51 along c, with a root mean square of 3.84. On their own k-mesh, these sums have 0.36 states per eV and atom at the Fermi level.", "The resistivity times λ is 20.2 × 10⁻¹⁶ Ω m² along a, 22.2 along b and 27.4 along c, with a harmonic mean of 22.9."]}, "run_times": {"this_property": ["r²SCAN single point with band energies, 7 runs (11 atoms, 160 k-points): from 10 s (bands at 51 k-points) to 40 s (bands at 903 k-points) on 16 vCPUs (AMD EPYC), summing to 3.3 min.", "BoltzTraP2, band interpolation and Boltzmann transport, 4 runs (11 atoms, 7 bands): from 5 s (51 irreducible k-points) to 12 s (903 irreducible k-points) on 4 vCPUs (AMD EPYC), summing to 30 s.", "Together these used 55 vCPU-minutes."]}}